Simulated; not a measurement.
{"formula": "CaPdP2O7", "space_group": "Imma", "property": "point defect", "of": {"defect": "Ca vacancy"}, "method": {"name": "HSE06 supercell at one k-point, with the atoms held where r²SCAN left them after a search in PBEsol, and corrected for its size", "program": "VASP 6.6.1, with our DFT code for the band gap and the permittivities, and pydefect 0.10.1 for the correction"}, "notes": ["Charges from +2 to −2 were calculated, in a supercell of 110 atoms whose images lie 11.5 Å apart. There, at one mean-value k-point, away from Γ, VASP relaxed 13 defect structures with PBEsol, and then, with r²SCAN, the best at each charge that the defect held. A relaxation stops, often at its first step in the second functional, once it is predicted to gain under 4 meV more in the first or 8 meV in the second, and that gain is counted. One that runs out of steps may have up to 50 meV left. The size correction (after Kumagai and Oba) uses a static permittivity of 6.6 to 15.7 by axis.", "At a charge of 0 or above, the vacancy's holes can bond the anions around it in many ways. So further starting structures brought those anions together, or moved one towards the empty site. The most promising new structures, if any, were also relaxed in r²SCAN, and count where it finds them clearly lower. A still lower one isn't ruled out."], "caution": "Some of these results are doubtful; see the notes after them.", "values": {"host_band_gap_eV": 2.37, "stable_charges": null, "transition_levels": [{"charges": "0/-1", "above_valence_band_eV": null, "below_conduction_band_eV": null}, {"charges": "-1/-2", "above_valence_band_eV": null, "below_conduction_band_eV": null}]}, "structure": {"cell": {"a": 5.873, "b": 12.963, "c": 7.26}, "sites": [["Ca", "4a", 0, 0, 0], ["Pd", "4c", 0.25, 0.25, 0.25], ["P", "8h", 0, 0.1398, 0.5616], ["O", "4e", 0, 0.25, 0.6632], ["O", "8h", 0, 0.0574, 0.7031], ["O", "16j", 0.2192, 0.1374, 0.4434]], "relaxed_in": "r²SCAN", "starting_structure": "a calculated one from the Materials Cloud three-dimensional crystals database, as copied in the data set Massive Atomic Diversity"}, "ground_state": {"method": "r²SCAN", "program": "our DFT code", "energy_above_hull_meV_per_atom": 0, "magnetic_order": "none"}, "notes_on_the_results": {"notes": ["VASP then ran HSE06 on two of the defect's structures and on the perfect cell, with the atoms held. Those are the states that were stable in r²SCAN or might become so, and the hybrid hasn't tested any other charge. The valence-band top is the perfect cell's highest level, moved by r²SCAN's step from its k-point to the true top, and the gap of 2.4 eV is HSE06's by our DFT code.", "As the Fermi level rises through the gap, the defect's charge seems to go from 0 to −1, then −2. (0/−1) isn't settled: at a charge of 0, a further hole may well be held like the one before it, but this method can't show by how much. (−1/−2) isn't settled: at a charge of −1, no state was found that holds its hole, but with a calculated band mass of 0.87 free-electron masses that would be bound too tightly for a hydrogen-like model. It isn't known whether the defect can turn positive.", "Counting from the valence-band top, the study from r²SCAN's energies, in the same gap, has (0/−1) not settled; (−1/−2) not settled. Not all of that study's levels are settled.", "At a charge of −2, its 6 nearest O (at first 2.28 to 2.46 Å away) move about 0.15 Å outwards.", "In HSE06 some of the charge is in a band at a charge of −1, so that state is left out.", "These further numbers aren't settled. A state at a charge of −1 isn't counted, since some of the charge is in a band. If it is counted, then by HSE06's own states, at −1 and −2, (−1/−2) lies 0.60 eV above the valence-band top. The energy of so spread a hole depends on the cell. At its one k-point, the perfect crystal's highest filled level lies 0.02 eV below the valence-band top, and the hole gains up to 0.09 eV by exchange with itself.", "The remaining notes are on the crystal's structure and ground state.", "In our tests on compounds of Rh, Ir, Pd, Pt or Au with oxygen or a halogen, so narrow a gap in r²SCAN was typically 45 to 65% narrower than HSE06's, which may itself be too wide."], "on_the_method": {"known_error": "This sort of defect wasn't checked systematically, but donors' levels deeper than 0.1 eV were 0.3 eV from measured ones on average, and anion vacancies' 0.5 eV."}}, "run_times": {"this_property": ["Our DFT code, r²SCAN single point (22 atoms, 32 k-points): 9 s on 4 vCPUs (AMD EPYC).", "Our DFT code, HSE06 single point with band energies (22 atoms, 75 k-points, bands at 2 k-points): 2.6 min on 16 vCPUs (AMD EPYC).", "Our DFT code, r²SCAN single point with band energies (22 atoms, 75 k-points, bands at 4 k-points): 14 s on 4 vCPUs (AMD EPYC).", "Our DFT code, r²SCAN DFPT Γ-point phonons, permittivity and Born charges with their ground state (22 atoms, 135 k-points, further k-points of its own for the field's response): 3.1 min on 16 vCPUs (AMD EPYC).", "pydefect, finite-size charge corrections, 8 runs: 2 to 3 s each on 4 vCPUs, summing to 22 s.", "Its runs, timed or not, include those on the perfect crystal, and the semilocal search for the defect's structures."]}}